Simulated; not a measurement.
{"formula": "La2Ni3AgGa4", "space_group": "P-4m2", "property": "relaxed structure and formation energy", "method": {"name": "r²SCAN", "program": "dft", "known_error": "On alloys and other crystals with few anions or none in our tests, it missed measured formation enthalpies by 0.05 eV per atom and volumes by 1.5% on average. Its competing phases and elements may have used any of our builds. Put on one zero, their energies agreed within 0.13 meV per atom in nine of ten, but about one magnetic run in fifty ended in another state."}, "notes": ["A learned potential took the relaxation's first steps, and DFT finished it. No distortion of lower symmetry was looked for, except any that an order of spins or orbitals brings, so the crystal may be unstable against one.", "The hull is built from a list of measured and predicted phases of these elements, in the same method. Most of those were relaxed by a learned potential and then loosely by DFT, which in a few left the potential's cell as it was.", "In our tests the cohesive energies of 22 transition metals missed by 0.4 eV per atom on average, and a compound carries its elements' errors in proportion.", "The states at the Fermi level are averaged over about 0.1 eV.", "A label such as Ni1 counts that element's sites, in the structure's order.", "The formation energy is relative to double hcp La, ferromagnetic fcc Ni, fcc Ag and α-Ga.", "Our list of phases has no other structure of this formula, so none was compared."], "structure": {"cell": {"a": 4.271, "c": 10.002}, "sites": [["La", "2g", 0, 0.5, 0.2574], ["Ni", "1a", 0, 0, 0], ["Ni", "2g", 0, 0.5, 0.6226], ["Ag", "1b", 0.5, 0.5, 0], ["Ga", "1c", 0.5, 0.5, 0.5], ["Ga", "1d", 0, 0, 0.5], ["Ga", "2g", 0, 0.5, 0.8619]], "relaxed_in": "r²SCAN", "before_relaxation": {"source": "a calculated one from the Alexandria database", "space_group": "P-4m2", "cell": {"a": 4.221, "c": 10.447}, "sites": [["La", "2g", 0, 0.5, 0.2637], ["Ni", "1a", 0, 0, 0], ["Ni", "2g", 0, 0.5, 0.6261], ["Ag", "1b", 0.5, 0.5, 0], ["Ga", "1c", 0.5, 0.5, 0.5], ["Ga", "1d", 0, 0, 0.5], ["Ga", "2g", 0, 0.5, 0.8591]]}}, "values": {"formation_energy_eV_per_atom": -0.509, "energy_above_hull_meV_per_atom": 55, "cohesive_energy_eV_per_atom": 4.11, "band_gap_eV": 0.0, "states_at_fermi_level_per_eV_per_atom": 0.73, "unenhanced_sommerfeld_coefficient_mJ_per_K2_per_mol_of_atoms": 1.72, "density_g_per_cm3": 7.65, "volume_Å3_per_atom": 18.24, "magnetic_order": "none", "dimensions_of_bonding": 3, "is_polar": false, "nearest_neighbours_Å": {"Ni–Ga": 2.39, "Ag–Ga": 2.54, "La–Ga": 3.23}, "neighbours": {"La": "8 Ga (4 at 3.23 and 4 at 3.25 Å), 6 Ni (4 at 3.25 and 2 at 3.34 Å) and 2 Ag at 3.34 Å", "Ni1": "4 Ga at 2.54 Å, 4 Ag at 3.02 Å and 4 La at 3.34 Å [distorted cuboctahedron]", "Ni2": "5 Ga (1 at 2.39 and 4 at 2.46 Å) and 4 La at 3.25 Å", "Ag": "4 Ga at 2.54 Å, 4 Ni at 3.02 Å and 4 La at 3.34 Å [distorted cuboctahedron]", "Ga1 and Ga2": "4 Ni at 2.46 Å, 4 Ga at 3.02 Å and 4 La at 3.23 Å", "Ga3": "3 Ni (1 at 2.39 and 2 at 2.54 Å), 2 Ag at 2.54 Å and 4 La at 3.25 Å"}, "shortest_distances_of_other_pairs_Å": {"Ni–Ni": 3.89}, "lowest_mixture_of_other_formulas": [{"formula": "LaNi2Ga3", "space_group": "Cmcm", "share_of_atoms": 0.438, "formation_energy_eV_per_atom": -0.612, "structure_is_by_analogy": true}, {"formula": "LaNiGa2", "space_group": "Cmmm", "share_of_atoms": 0.326, "formation_energy_eV_per_atom": -0.672, "structure_is_from": "the Materials Project"}, {"formula": "La14Ag51", "space_group": "P-6", "share_of_atoms": 0.128, "formation_energy_eV_per_atom": -0.253, "structure_is_from": "the Materials Project"}, {"formula": "LaNi4Ga", "space_group": "Cmmm", "share_of_atoms": 0.109, "formation_energy_eV_per_atom": -0.408, "structure_is_by_analogy": true}], "energy_above_that_mixture_meV_per_atom": 55}, "notes_on_the_results": {"notes": ["No lower state came from starting with parallel or opposed spins."]}, "run_times": {"relaxation_and_ground_state": ["The learned potential PET-OMat, first guess at the structure, which DFT may not use (10 atoms): 16 s on 4 vCPUs (AMD EPYC).", "r²SCAN single point, 12 runs (10 atoms): from 14 s (200 k-points, light settings) to 48 s (196 k-points, spin-polarised, light settings) on 4 vCPUs (AMD EPYC), summing to 5.8 min.", "r²SCAN single point, 4 runs (20 atoms, spin-polarised, light settings): from 23 s (98 k-points) to 36 s (128 k-points) on 16 vCPUs (AMD EPYC), summing to 1.8 min.", "r²SCAN relaxation, 2 runs (10 atoms, 5 steps): 12 s (216 k-points) and 20 s (486 k-points) on 16 vCPUs (AMD EPYC).", "r²SCAN single point with band energies (10 atoms, 256 k-points, bands at 126 k-points): 17 s on 16 vCPUs (AMD EPYC).", "Together these used 65 vCPU-minutes."]}}